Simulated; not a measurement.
{"material": "Ni₂In", "family": "alloyed compounds of solder joints and wire bonds", "design": {"compound": "Ni2In", "pad_additive": "none", "pad_percent": 30, "solder_additive": "none", "solder_percent": 40}, "formula": "Ni2In", "started_from": "a measured structure of the plain compound (source paper unknown; Crystallography Open Database 7063465)", "space_group_of_that_start": "P6_3/mmc", "method": "r²SCAN, at 0 K, with the cell and atoms relaxed and without spin–orbit coupling", "check_against_measurements": {"summary": "For plain compounds the change of volume passed its check against diffraction, where differences between two missed by 1.6 percentage points (root mean square, 106 crystals), or 2.1 for those of Fe and Co (19). So did an additive's effect on it in alloys without Fe or Co, missing by 0.8 in 10 series. The heat was compared with calorimetry on 52 crystals, and on 11 additions, whose effects it missed by 3.7 kJ for each mole of atoms, against a bar of 2.5, and the energy above rivals is unchecked.", "properties": {"change of volume": {"bar": "missed, with an error in an additive's effect of 1.01 percentage points in alloys with Fe or Co, the only ones that missed, against a bar of 1 and 1.7 for predicting no change", "least_change_taken_as_resolved": "2.2 percentage points"}, "heat of reaction": {"bar": "missed, with an error in a change of 11 kJ for each mole of atoms, against a bar of 8 and 27 for predicting no change", "least_change_taken_as_resolved": "11.1 kJ/mol of atoms"}}}, "warnings": "The compound is in the lowest of the ordered structures that were tried, which isn't always the one that is known, and it may form only when hot or under pressure. Most measured compounds of Cu, Ni, Fe and Co give out more heat than is calculated, so a positive heat needn't mean that one doesn't form. The rivals are the elements and a list of binary compounds, calculated in the same way, with no solid solutions or ternary compounds. Phonons aren't tested.", "volume_change_on_forming_from_the_solid_elements_percent": -13.77, "heat_of_formation_kJ_per_mole_of_atoms": -1.0, "energy_above_its_rivals_kJ_per_mole_of_atoms": 13.31, "rivals_lowest_mixture_by_shares_of_the_atoms": {"Ni": 0.333, "NiIn": 0.667}, "largest_move_of_an_atom_on_relaxing_angstrom": 0.0, "largest_strain_of_the_cells_shape_percent": 0.4, "passes_the_test_of_stability": true, "test_of_stability": "On relaxing, no atom moves by over 0.6 Å and the cell's shape strains by at most 12%. The crystal also lies at most 5 kJ for each mole of atoms above its rivals, or, if the compound without additives already lies above its own rivals, at most 5 kJ more than that.", "volume_cubic_angstrom_per_atom": 13.597, "density_g_per_cm3": 9.452, "structure_before_relaxing": {"cell_angstrom": [[4.189, 0.0, 0.0], [-2.0945, 3.6278, 0.0], [0.0, 0.0, 5.123]], "symbols": ["Ni", "Ni", "Ni", "Ni", "In", "In"], "fractional_positions": [[0.0, 0.0, 0.0], [0.0, 0.0, 0.5], [0.33333, 0.66667, 0.25], [0.66667, 0.33333, 0.75], [0.33333, 0.66667, 0.75], [0.66667, 0.33333, 0.25]]}, "structure_after_relaxing": {"cell_angstrom": [[4.2634, 0.0, 0.0], [-2.1317, 3.6922, 0.0], [0.0, 0.0, 5.1829]], "symbols": ["Ni", "Ni", "Ni", "Ni", "In", "In"], "fractional_positions": [[0.0, 0.0, 0.0], [0.0, 0.0, 0.5], [0.33333, 0.66667, 0.25], [0.66667, 0.33333, 0.75], [0.33333, 0.66667, 0.75], [0.66667, 0.33333, 0.25]]}, "unused_percentage": "Where the design's additive is \"none\", nothing is added, and the percentage beside it has no effect.", "run_times": ["r²SCAN relaxation of the cell, 2 runs (6 atoms): 31 to 145 s each on 4 vCPUs (AMD EPYC).", "r²SCAN bands in the DFT code (6 atoms): 12 s on 16 vCPUs (Intel Xeon)."]}